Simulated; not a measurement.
{"formula": "In2CrF8", "space_group": "C2/m", "property": "electronic permittivity and Born charges", "method": {"name": "HSE06 perturbation theory, with the ions held, on the structure from r²SCAN+U (U = 1 eV on Cr), in its magnetic order", "program": "dft", "known_error": "In our tests of HSE06 on 15 magnetic insulators, beside four in which it gave no value or didn't finish, the electronic permittivity was typically 6% from the measured one, and no crystal's mean error was much over 10%, except in two compounds of Eu, whose values were 20 and 51% too high."}, "notes": ["The indices and the reflectance, at normal incidence, hold well below the gap and above the vibrations, and the polarisability is by Clausius and Mossotti's relation. A single permittivity is a mean over directions, and the single index and the reflectance follow from the mean electronic permittivity. The principal indices are listed lowest first, and the birefringence is their spread.", "Tensors have x along a and y in the plane of a and b, and a Born tensor is that of the atom at its site's listed position, with a row for each direction of the field. An element's sites are numbered in the structure's order.", "The structure's stability wasn't tested in HSE06.", "The remaining notes are on the crystal's structure and ground state.", "In our tests on five chlorides and bromides, the gap in r²SCAN with a U was up to 1.5 eV too narrow. We have tested no fluoride, whose gap may be several eV too narrow.", "r²SCAN+U can choose the wrong magnetic order, or give one to a crystal that really has none."], "caution": "Some of these results are doubtful; see the notes after them.", "structure": {"cell": {"a": 8.824, "b": 6.643, "c": 5.141, "beta": 102.92}, "sites": [["In", "4i", 0.3194, 0, 0.5637], ["Cr", "2a", 0, 0, 0], ["F", "4i", 0.1652, 0, 0.8078], ["F", "4i", 0.4383, 0, 0.2517], ["F", "8j", 0.1459, 0.1924, 0.3046]], "relaxed_in": "r²SCAN+U (U = 1 eV on Cr)", "starting_structure": "a calculated one from the Alexandria database"}, "values": {"electronic_permittivity": 2.32, "refractive_index": 1.52, "principal_refractive_indices": [1.498, 1.529, 1.541], "birefringence": 0.043, "reflectance_below_the_gap": 0.043, "electronic_polarisability_Å3_per_formula_unit": 10.7, "electronic_permittivity_tensor": [[2.37, 0, -0.01], [0, 2.34, 0], [-0.01, 0, 2.24]], "born_charges_e": [{"site": "In", "mean": 3.29, "tensor": [[3.51, 0, -0.11], [0, 3.49, 0], [-0.1, 0, 2.89]]}, {"site": "Cr", "mean": 2.36, "tensor": [[2.68, 0, -0.1], [0, 1.87, 0], [-0.16, 0, 2.53]]}, {"site": "F1", "mean": -1.12, "tensor": [[-1.61, 0, 0.61], [0, -0.65, 0], [0.66, 0, -1.09]]}, {"site": "F2", "mean": -1.06, "tensor": [[-1.44, 0, 0.11], [0, -0.75, 0], [0.1, 0, -0.99]]}, {"site": "F3", "mean": -1.15, "tensor": [[-0.9, 0.05, -0.28], [0.02, -1.51, -0.19], [-0.29, -0.13, -1.04]]}]}, "ground_state": {"method": "r²SCAN+U", "program": "dft", "energy_above_hull_meV_per_atom": 61, "magnetic_order": "ferromagnetic", "kind_of_order_is_decided_in_this_method": false}, "notes_on_the_results": {"notes": ["Where the gap without exact exchange is narrow or closed, as it is here, HSE06's electronic permittivity can be far off.", "The remaining notes are on the crystal's structure and ground state.", "The magnetic order is undecided, since the lowest states are too close to rank with confidence.", "The gap depends on the order: in r²SCAN+U and on the same k-points, another state, with opposed spins and no net moment, has a gap that is 0.17 eV wider."]}, "run_times": {"this_property": ["HSE06 single point (11 atoms, 60 k-points, spin-polarised): 2.3 min on 16 vCPUs (Intel Xeon).", "HSE06 DFPT permittivity and Born charges with their ground state (11 atoms, 60 k-points, further k-points of its own for the field's response, spin-polarised): 9.4 min on 32 vCPUs (Intel Xeon).", "Together these used 5.7 vCPU-hours."]}}